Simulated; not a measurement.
{"formula": "Hf2Fe5GeB2", "space_group": "P4/mbm", "property": "magnetic ground state among collinear orders", "method": {"name": "r²SCAN", "program": "dft", "known_error": "On metals of V to Ni other than oxides and halides in our tests, it told rightly whether a magnet has a net moment or is an antiferromagnet in 82 of 96, made strong magnets' net moments 14% too large on average, and gave moments to 13 of 22 that have no magnetic order. Its competing phases and elements may have used any of our builds. Put on one zero, their energies agreed within 0.13 meV per atom in nine of ten, but about one magnetic run in fifty ended in another state."}, "notes": ["The moments are spins alone, and a site's is that within a sphere whose radius is about 0.4 of its atom's shortest bond.", "A label such as Fe1 counts that element's sites, in the structure's order.", "The values with spin–orbit coupling rest on a further run, with no atom moved and the spins started along c. All the others leave it out.", "Moments that are too large can reverse the polarisation's sign, as they do in iron.", "r²SCAN puts the magnetic metals Cr, Fe and Co too low in energy beside many of their compounds, so one that has been made can seem unstable, most of all where that element is among its competing phases.", "In our tests r²SCAN made most magnetic metals' net moments too large, a few by over half. A weak moment can be several times too large, and even a large one may not be real."], "caution": "Some of these results are doubtful; see the notes after them.", "structure": {"cell": {"a": 8.689, "c": 3.084}, "sites": [["Hf", "4g", 0.1789, 0.6789, 0], ["Fe", "2c", 0, 0.5, 0.5], ["Fe", "8j", 0.0634, 0.2221, 0.5], ["Ge", "2a", 0, 0, 0], ["B", "4g", 0.381, 0.881, 0]], "relaxed_in": "r²SCAN", "starting_structure": "a calculated one from the Alexandria database"}, "values": {"magnetic_order": "ferrimagnetic", "kind_of_order_is_decided_in_this_method": false, "net_moment_μB_per_formula_unit": 2.47, "magnetisation_T": 0.25, "site_moments_μB": {"Hf": -0.07, "Fe1": 1.54, "Fe2": [1.71, -1.04], "B": -0.04}, "spin_polarisation_at_fermi_level_percent": -43, "with_spin_orbit": {"sizes_of_spin_moments_μB": {"Fe": {"from": 1.05, "to": 1.7}}, "net_spin_moment_μB_per_formula_unit": 2.45}, "without_it_on_the_same_k_points": {"sizes_of_spin_moments_μB": {"Fe": {"from": 1.05, "to": 1.71}}, "net_spin_moment_μB_per_formula_unit": 2.45}, "list_of_orders": [{"order": "the ground state's order (spins opposed in half of the Fe1–Fe2 pairs at 2.48 Å, all of the Fe2–Fe2 pairs at 2.79 Å and none at 3.94 Å)", "energy_meV_per_magnetic_atom": -13.7}, {"order": "spins opposed in 3/8 of the Fe1–Fe2 pairs at 2.48 Å, 3/4 of the Fe2–Fe2 pairs at 2.79 Å and 1/4 at 3.94 Å", "energy_meV_per_magnetic_atom": -11.3}, {"order": "spins opposed in 1/4 of the Fe1–Fe2 pairs at 2.48 Å, half of the Fe2–Fe2 pairs at 2.79 Å and half at 3.94 Å", "energy_meV_per_magnetic_atom": -9.3}, {"order": "parallel spins (1.0 μB on Fe)", "energy_meV_per_magnetic_atom": 0}, {"order": "spins opposed in all of the Fe1–Fe2 pairs at 2.48 Å, none of the Fe2–Fe2 pairs at 2.79 Å and none at 3.94 Å (0.6 to 1.2 μB on Fe)", "energy_meV_per_magnetic_atom": 0.4}]}, "ground_state": {"method": "r²SCAN", "program": "dft", "energy_above_hull_meV_per_atom": 196}, "notes_on_the_results": {"notes": ["By their coarse meshes of k-points, the list's energies can be several meV off.", "The polarisation is averaged over about 0.1 eV, and is negative since it favours the minority spin.", "The magnetic order is undecided, since the lowest states are too close to rank with confidence. One of them has a net moment of 2.9 μB per formula unit, and the values are for another. Spins are opposed in half of the Fe1–Fe2 pairs at 2.48 Å and in all of the Fe2–Fe2 pairs at 2.64 Å.", "This is the lowest state found from 88 collinear starts. The list's distances and energies, per Fe, are from rougher runs with fewer k-points, on the structure relaxed from parallel spins. With the two compared states relaxed and with the full k-points, this state lies 29 meV per Fe below parallel spins. The list leaves out further states, from −8.1 up.", "In its magnetic order, a distortion strains the crystal by up to 1.2% and shifts atoms by up to 0.09 Å, which is averaged out in the structure that is given."]}}